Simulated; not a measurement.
{"subject": "Diffusion of Cl in place of Si, with one Si vacancy, along the (112)[1-10] symmetric tilt boundary of MoSi2 (C11b)", "series": ["Vacancies, alone or with a guest, diffusing along the (112)[1-10] symmetric tilt boundary of MoSi2 (C11b), in which the moving element changes", "Diffusion of Cl in place of Si, with one Si vacancy, along grain boundaries of MoSi2 (C11b), in which the boundary changes"], "method": "Plane-wave PAW r²SCAN, at a cutoff of 450 eV, with no spin–orbit coupling, zero-point energy, tunnelling or entropy. The periodic cell has 168 sites and one defect, 9.1 Å from its images. Its size is fixed, as are the atoms at its second boundary, 14.1 Å away. The perfect crystal's cell has 81 sites, and meshes that are about as dense. A learned potential proposed the defect's forms and the hops between them, some of several atoms at once, within about 4.5 Å of the boundary. An optimiser of ours then relaxed on r²SCAN's forces the forms that might be lowest, and the forms and saddles of the lowest routes, aiming at 0.03 eV/Å, on 5 k-points and with a Gaussian smearing of 0.25 eV. Those runs had no spin. For some lesser hop it found only a path that stays under the route's top, and no saddle. Hops in which atoms pass from site to site in a ring round the cell, or that take an antisite about half its width from the rest of the defect, were left out. Each relaxed hop was traced from end to end, in steps that move no atom by more than about 1 Å, so a short one may have no points but its ends and its top. No frequencies were calculated. Each energy is a single point on 24 k-points, with a search for lower electronic states, extrapolated from a smearing of 0.15 eV. There the program solves a few k-points and interpolates to the rest, and the search's trials take a coarser mesh. The other methods are such single points on r²SCAN's deciding structures, on 24 k-points, scaled to their own volume of MoSi2: PBEsol (390 eV, lengths × 0.9978) and RPBE (390 eV, lengths × 1.0101). Lengths, charges and moments are r²SCAN's. A route is a chain of hops that carries Cl on without end, at least partly along the named direction, and its migration barrier is its highest point over that defect's lowest form. A guest and its vacancy or extra atom travel together, within about half the cell's width, so routes on which they part are left out. Of the host's atoms only Si was sent from site to site, so forms and routes with antisites weren't sought, though any that turned up count. They could raise or lower the barrier. Each migration barrier counts from the lowest state in its own cell, so where the boundary binds the mover it can have a higher one than the crystal and still carry more.", "known_errors": "In random cases without a gap, a second search, twice as hard and on another potential, changed the easiest direction's value by 0.03 eV on average (2% of the mean value), and by over 0.1 eV in 4 of 32, and the other direction's by 0.02 eV on average (1% of the mean value), and by over 0.1 eV in 3 of 32. In tests, mostly of metals' grain boundaries, a new search in a cell of about twice the area changed the easiest direction's value by 0.15 eV on average (8% of the mean value), and by over 0.1 eV in 7 of 12, and the other direction's by 0.13 eV on average (6% of the mean value), and by over 0.1 eV in 3 of 11. One ordered boundary or interface at 0 K isn't a real one, which is more disordered and has many routes. In MoSi2 and WSi2 a defect's energy can converge slowly with the cell's size. So a weak binding's sign may differ at a lower coverage. For Si sites at this twin the two cells' errors mostly cancel, so the perfect crystal's usual cell is kept. ", "lab_check": "Too few measurements could be compared to pass or fail our migration barriers in conducting compounds. The mean error of r²SCAN was 1.56 eV for 3 loosely measured activation energies of guests in films of TiN (205% of their size, with all of ours too high). Such measurements disagree widely, and a film may have open gaps between its grains.", "clean_boundary": {"method": "r²SCAN", "crystal": "C11b", "disorientation_deg": 60.05, "energy_J_m2": 1.623, "excess_volume_A": 0.39, "work_of_separation_J_m2": 3.45, "roomiest_hole_radius_A": 2.3, "roomiest_hole_radius_in_the_bulk_A": 1.73, "repeat_in_coincidence_cells": 1, "found_by": "A search of 1,605 trials on interatomic potentials, ranked by the learned PET-MAD, varied the grains' slide, the boundary's number of atoms and its repeat, at the crystal's composition. r²SCAN relaxed the lowest candidates, and this is the lowest of those that ended soundly, or the simplest that ties with it."}, "doubts": ["Some of these results are doubtful; see the notes after them."], "in_the_perfect_crystal": [{"defect": "Cl in place of Si, with one Si vacancy", "searched": {"PET-MAD": {"starts": 42, "forms": 12, "paths": 19}, "r²SCAN": {"forms": 3, "paths": 2}}, "forms": [{"form": "A", "Cl": {"neighbours_A": {"Mo": [2.43, 2.43, 2.43, 2.43]}, "next_atom_beyond_those_A": 3.02, "Voronoi_volume_A3": 16.5, "from_the_nearest_Si_site_A": 0.59, "Bader_charge_e": -0.71}, "emptiest_Si_site_before_it_was_emptied": {"neighbours_A": {"Si": [2.58, 2.63, 2.63, 2.63, 2.63, 3.2, 3.2, 3.2, 3.2], "Mo": [2.6, 2.6, 2.6, 2.6, 2.62]}, "next_atom_beyond_those_A": 4.11, "Voronoi_volume_A3": 13.4}, "nearest_atom_to_that_site_now_A": 1.98, "Cl_to_that_A": 1.98, "over_the_lowest_form_eV": {"r²SCAN": 0.0}}, {"form": "B", "Cl": {"neighbours_A": {"Mo": [2.41, 2.49, 2.68, 2.69, 3.11], "Si": [2.66, 2.67, 2.84, 2.93, 3.0, 3.0]}, "next_atom_beyond_those_A": 3.44, "Voronoi_volume_A3": 16.1, "from_the_nearest_Si_site_A": 0.42, "Bader_charge_e": -0.68}, "emptiest_Si_site_before_it_was_emptied": {"neighbours_A": {"Si": [2.58, 2.63, 2.63, 2.63, 2.63, 3.2, 3.2, 3.2, 3.2], "Mo": [2.6, 2.6, 2.6, 2.6, 2.62]}, "next_atom_beyond_those_A": 4.11, "Voronoi_volume_A3": 13.4}, "nearest_atom_to_that_site_now_A": 2.21, "Cl_to_that_A": 2.21, "over_the_lowest_form_eV": {"r²SCAN": 0.45}}, {"form": "C", "Cl": {"neighbours_A": {"Mo": [2.54, 2.54, 2.56, 2.56, 2.69], "Si": [2.64, 2.74, 2.74, 2.8, 2.8]}, "next_atom_beyond_those_A": 3.23, "Voronoi_volume_A3": 14.2, "from_the_nearest_Si_site_A": 0.08, "Bader_charge_e": -0.72}, "emptiest_Si_site_before_it_was_emptied": {"neighbours_A": {"Si": [2.58, 2.63, 2.63, 2.63, 2.63, 3.2, 3.2, 3.2, 3.2], "Mo": [2.6, 2.6, 2.6, 2.6, 2.62]}, "next_atom_beyond_those_A": 4.11, "Voronoi_volume_A3": 13.4}, "nearest_atom_to_that_site_now_A": 2.45, "Cl_to_that_A": 3.15, "over_the_lowest_form_eV": {"r²SCAN": 0.92}}], "main_hops": [{"hop": 1, "between_forms": ["B", "B"], "atoms_that_move_A": [["Cl", 1.8]], "Cl_at_the_top": {"neighbours_A": {"Mo": [2.32, 2.32], "Si": [2.71, 2.72, 2.73, 2.73]}, "next_atom_beyond_those_A": 3.25, "Voronoi_volume_A3": 17.3, "Bader_charge_e": -0.69}, "top_over_its_two_ends_eV": {"r²SCAN": [0.76, 0.76]}, "top_over_the_lowest_form_eV": {"r²SCAN": 1.21}}, {"hop": 2, "between_forms": ["B", "C"], "atoms_that_move_A": [["Si", 2.57]], "Si_at_the_top": {"neighbours_A": {"Si": [2.33, 2.4], "Mo": [2.37, 2.44, 2.67], "Cl": [2.88]}, "next_atom_beyond_those_A": 3.09, "Voronoi_volume_A3": 16.4, "Bader_charge_e": 0.0}, "top_over_its_two_ends_eV": {"r²SCAN": [1.07, 0.61]}, "top_over_the_lowest_form_eV": {"r²SCAN": 1.52}}], "lowest_route_in_any_direction": {"hops_in_a_repeat": 10, "repeat_A": 4.53, "highest_hop": 2, "migration_barrier_eV": {"r²SCAN": 1.52, "PBEsol": 1.41, "RPBE": 1.37}}}], "at_the_boundary": [{"defect": "Cl in place of Si, with one Si vacancy", "searched": {"PET-MAD": {"starts": 96, "forms": 81, "paths": 437}, "r²SCAN": {"forms": 35, "paths": 19, "further_tops_looked_at": 46}}, "forms": [{"form": "A", "Cl": {"height_A": 0.0, "neighbours_A": {"Mo": [2.48, 2.48, 2.64, 2.64]}, "next_atom_beyond_those_A": 3.23, "Voronoi_volume_A3": 19.5, "from_the_nearest_Si_site_A": 1.33, "Bader_charge_e": -0.67}, "emptiest_Si_site_before_it_was_emptied": {"height_A": 1.13, "neighbours_A": {"Si": [2.26, 2.43, 2.61, 2.61, 2.98, 2.98], "Mo": [2.44, 2.56, 2.73, 2.73]}, "next_atom_beyond_those_A": 3.59, "Voronoi_volume_A3": 13.9}, "nearest_atom_to_that_site_now_A": 1.33, "Cl_to_that_A": 1.33, "over_the_lowest_form_eV": {"r²SCAN": 0.0}}, {"form": "B", "Cl": {"height_A": 0.0, "neighbours_A": {"Mo": [2.45, 2.45, 2.45, 2.45], "Si": [2.47]}, "next_atom_beyond_those_A": 3.39, "Voronoi_volume_A3": 16.4, "from_the_nearest_Si_site_A": 1.44, "Bader_charge_e": -0.76}, "emptiest_Si_site_before_it_was_emptied": {"height_A": 1.13, "neighbours_A": {"Si": [2.26, 2.43, 2.61, 2.61, 2.98, 2.98], "Mo": [2.44, 2.56, 2.73, 2.73]}, "next_atom_beyond_those_A": 3.59, "Voronoi_volume_A3": 13.9}, "nearest_atom_to_that_site_now_A": 1.45, "Cl_to_that_A": 1.45, "host_atoms_well_off_their_sites": 2, "over_the_lowest_form_eV": {"r²SCAN": 0.01}}, {"form": "C", "Cl": {"height_A": 0.01, "neighbours_A": {"Mo": [2.36, 2.38, 2.45, 2.49], "Si": [2.52]}, "next_atom_beyond_those_A": 3.43, "Voronoi_volume_A3": 16.5, "from_the_nearest_Si_site_A": 1.49, "Bader_charge_e": -0.76}, "emptiest_Si_site_before_it_was_emptied": {"height_A": 1.13, "neighbours_A": {"Si": [2.26, 2.43, 2.61, 2.61, 2.98, 2.98], "Mo": [2.44, 2.56, 2.73, 2.73]}, "next_atom_beyond_those_A": 3.59, "Voronoi_volume_A3": 13.9}, "nearest_atom_to_that_site_now_A": 1.75, "Cl_to_that_A": 4.76, "host_atoms_well_off_their_sites": 1, "over_the_lowest_form_eV": {"r²SCAN": 0.46}}, {"form": "D", "Cl": {"height_A": 0.03, "neighbours_A": {"Mo": [2.5, 2.5]}, "next_atom_beyond_those_A": 2.93, "Voronoi_volume_A3": 19.0, "from_the_nearest_Si_site_A": 1.11, "Bader_charge_e": -0.67}, "emptiest_Si_site_before_it_was_emptied": {"height_A": 1.13, "neighbours_A": {"Si": [2.26, 2.43, 2.61, 2.61, 2.98, 2.98], "Mo": [2.44, 2.56, 2.73, 2.73]}, "next_atom_beyond_those_A": 3.59, "Voronoi_volume_A3": 13.9}, "nearest_atom_to_that_site_now_A": 1.45, "Cl_to_that_A": 4.68, "host_atoms_well_off_their_sites": 2, "over_the_lowest_form_eV": {"r²SCAN": 0.47}}, {"form": "E", "Cl": {"height_A": 0.89, "neighbours_A": {"Mo": [2.46, 2.5, 2.59], "Si": [2.69, 2.93, 3.02, 3.06, 3.09]}, "next_atom_beyond_those_A": 3.29, "Voronoi_volume_A3": 18.3, "from_the_nearest_Si_site_A": 0.63, "Bader_charge_e": -0.72}, "emptiest_Si_site_before_it_was_emptied": {"height_A": 1.13, "neighbours_A": {"Si": [2.26, 2.43, 2.61, 2.61, 2.98, 2.98], "Mo": [2.44, 2.56, 2.73, 2.73]}, "next_atom_beyond_those_A": 3.59, "Voronoi_volume_A3": 13.9}, "nearest_atom_to_that_site_now_A": 1.46, "Cl_to_that_A": 3.0, "host_atoms_well_off_their_sites": 2, "over_the_lowest_form_eV": {"r²SCAN": 1.58}}, {"form": "F", "Cl": {"height_A": 0.86, "neighbours_A": {"Mo": [2.37, 2.61, 2.77, 2.77], "Si": [2.85, 2.85, 2.86]}, "next_atom_beyond_those_A": 3.15, "Voronoi_volume_A3": 18.3, "from_the_nearest_Si_site_A": 0.49, "Bader_charge_e": -0.68}, "emptiest_Si_site_before_it_was_emptied": {"height_A": 1.34, "neighbours_A": {"Si": [2.59, 2.61, 2.61, 2.69, 2.73], "Mo": [2.59, 2.64, 2.64, 2.66, 2.75]}, "next_atom_beyond_those_A": 3.39, "Voronoi_volume_A3": 14.5}, "nearest_atom_to_that_site_now_A": 2.21, "Cl_to_that_A": 2.21, "over_the_lowest_form_eV": {"r²SCAN": 1.78}}, {"form": "G", "Cl": {"height_A": 1.9, "neighbours_A": {"Si": [2.39], "Mo": [2.5, 2.64, 2.65, 2.68]}, "next_atom_beyond_those_A": 3.06, "Voronoi_volume_A3": 18.8, "from_the_nearest_Si_site_A": 1.6, "Bader_charge_e": -0.74}, "emptiest_Si_site_before_it_was_emptied": {"height_A": 2.75, "neighbours_A": {"Si": [2.59, 2.65, 2.65, 2.67, 2.73, 2.98, 2.98, 3.23, 3.23], "Mo": [2.59, 2.59, 2.63, 2.63, 2.75]}, "next_atom_beyond_those_A": 4.11, "Voronoi_volume_A3": 13.7}, "nearest_atom_to_that_site_now_A": 1.64, "Cl_to_that_A": 1.64, "host_atoms_well_off_their_sites": 1, "over_the_lowest_form_eV": {"r²SCAN": 1.95}}, {"form": "H", "Cl": {"height_A": 1.02, "neighbours_A": {"Si": [2.21, 2.53, 2.63], "Mo": [2.44, 2.47, 2.65]}, "next_atom_beyond_those_A": 3.02, "Voronoi_volume_A3": 15.5, "from_the_nearest_Si_site_A": 0.38, "Bader_charge_e": -0.92}, "emptiest_Si_site_before_it_was_emptied": {"height_A": 2.75, "neighbours_A": {"Si": [2.59, 2.65, 2.65, 2.67, 2.73, 2.98, 2.98, 3.23, 3.23], "Mo": [2.59, 2.59, 2.63, 2.63, 2.75]}, "next_atom_beyond_those_A": 4.11, "Voronoi_volume_A3": 13.7}, "nearest_atom_to_that_site_now_A": 2.48, "Cl_to_that_A": 2.75, "over_the_lowest_form_eV": {"r²SCAN": 2.18}}, {"form": "I", "Cl": {"height_A": 1.2, "neighbours_A": {"Mo": [2.49, 2.54, 2.67, 2.68, 2.95], "Si": [2.75, 2.77, 2.84, 2.85, 2.97]}, "next_atom_beyond_those_A": 3.45, "Voronoi_volume_A3": 16.0, "from_the_nearest_Si_site_A": 0.15, "Bader_charge_e": -0.7}, "emptiest_Si_site_before_it_was_emptied": {"height_A": 3.56, "neighbours_A": {"Si": [2.43, 2.55, 2.56, 2.65, 2.65], "Mo": [2.53, 2.59, 2.59, 2.63, 2.64]}, "next_atom_beyond_those_A": 3.13, "Voronoi_volume_A3": 13.0}, "nearest_atom_to_that_site_now_A": 2.04, "Cl_to_that_A": 4.6, "over_the_lowest_form_eV": {"r²SCAN": 2.2}}, {"form": "J", "Cl": {"height_A": 1.19, "neighbours_A": {"Mo": [2.46, 2.51, 2.51, 2.71, 3.01], "Si": [2.73, 2.76, 2.91, 2.91, 2.99]}, "next_atom_beyond_those_A": 3.46, "Voronoi_volume_A3": 15.8, "from_the_nearest_Si_site_A": 0.18, "Bader_charge_e": -0.7}, "emptiest_Si_site_before_it_was_emptied": {"height_A": 2.75, "neighbours_A": {"Si": [2.59, 2.65, 2.65, 2.67, 2.73, 2.98, 2.98, 3.23, 3.23], "Mo": [2.59, 2.59, 2.63, 2.63, 2.75]}, "next_atom_beyond_those_A": 4.11, "Voronoi_volume_A3": 13.7}, "nearest_atom_to_that_site_now_A": 2.34, "Cl_to_that_A": 5.22, "over_the_lowest_form_eV": {"r²SCAN": 2.56}}], "main_hops": [{"hop": 1, "between_forms": ["C", "D"], "atoms_that_move_A": [["Si", 2.64], ["Si", 2.52], ["Cl", 1.14], ["Si", 1.06]], "Cl_at_the_top": {"height_A": 0.01, "neighbours_A": {"Mo": [2.26, 2.35, 2.51, 2.53], "Si": [2.47]}, "next_atom_beyond_those_A": 3.3, "Voronoi_volume_A3": 16.3, "Bader_charge_e": -0.76}, "top_over_its_two_ends_eV": {"r²SCAN": [1.25, 1.24]}, "top_over_the_lowest_form_eV": {"r²SCAN": 1.7}}, {"hop": 2, "between_forms": ["F", "E"], "atoms_that_move_A": [["Si", 1.33], ["Si", 1.28]], "Si_at_the_top": {"height_A": 1.08, "neighbours_A": {"Si": [2.28, 2.45, 2.52, 2.87], "Mo": [2.42, 2.55, 2.64, 2.82], "Cl": [2.85]}, "next_atom_beyond_those_A": 3.13, "Voronoi_volume_A3": 14.1, "Bader_charge_e": -0.18}, "top": "Its higher end, as no barrier was found between the two.", "top_over_its_two_ends_eV": {"r²SCAN": [0.0, 0.2]}, "top_over_the_lowest_form_eV": {"r²SCAN": 1.78}}, {"hop": 3, "between_forms": ["G", "H"], "atoms_that_move_A": [["Si", 1.76], ["Cl", 1.36]], "Cl_at_the_top": {"height_A": 1.25, "neighbours_A": {"Si": [2.36, 2.53, 2.72], "Mo": [2.5, 2.54, 2.6]}, "next_atom_beyond_those_A": 3.2, "Voronoi_volume_A3": 17.5, "Bader_charge_e": -0.82}, "top_over_its_two_ends_eV": {"r²SCAN": [0.88, 0.65]}, "top_over_the_lowest_form_eV": {"r²SCAN": 2.83}}, {"hop": 4, "between_forms": ["I", "J"], "atoms_that_move_A": [["Si", 2.48]], "Si_at_the_top": {"height_A": 3.52, "neighbours_A": {"Mo": [2.37, 2.46, 2.73], "Si": [2.37, 2.47, 2.49]}, "next_atom_beyond_those_A": 3.08, "Voronoi_volume_A3": 15.9, "Bader_charge_e": 0.02}, "top_over_its_two_ends_eV": {"r²SCAN": [0.72, 0.36]}, "top_over_the_lowest_form_eV": {"r²SCAN": 2.92}}], "lowest_route_along_[1-10]": {"hops_in_a_repeat": 16, "repeat_A": {"[1-10]": 4.53, "[11-1]": 0.0}, "highest_hop": 2, "migration_barrier_eV": {"r²SCAN": 1.78, "PBEsol": 2.05, "RPBE": 1.61}}, "lowest_route_along_[11-1]": {"hops_in_a_repeat": 12, "repeat_A": {"[1-10]": 0.0, "[11-1]": 4.52}, "highest_hop": 4, "migration_barrier_eV": {"r²SCAN": 2.92, "PBEsol": 3.13, "RPBE": 2.73}}}], "result": {"in the perfect crystal": {"migration_barrier_eV": {"r²SCAN": 1.52, "PBEsol": 1.41, "RPBE": 1.37}}, "along [1-10]": {"migration_barrier_eV": {"r²SCAN": 1.78, "PBEsol": 2.05, "RPBE": 1.61}}, "along [11-1]": {"migration_barrier_eV": {"r²SCAN": 2.92, "PBEsol": 3.13, "RPBE": 2.73}}, "segregation_energy_eV_negative_if_bound": {"r²SCAN": -2.23, "PBEsol": -2.49, "RPBE": -2.16}, "easiest_top_over_the_lowest_state_in_the_perfect_crystal_eV": {"r²SCAN": -0.45, "PBEsol": -0.43, "RPBE": -0.55}, "easiest_direction_less_the_perfect_crystal_eV": {"r²SCAN": 0.26, "PBEsol": 0.65, "RPBE": 0.24}, "agreement": "The methods agree on the sign. In r²SCAN, PBEsol and RPBE the migration barrier is higher along the boundary. They span 0.41 eV, or 63% of the largest.", "with_the_segregation_energy_counted": {"about": "That difference plus the segregation energy is the change in the activation energy of the flux that this defect carries, while it's dilute and in equilibrium with the perfect crystal. A strongly bound one soon fills its sites, and then gains less. Another defect may carry more.", "easiest_direction_less_the_perfect_crystal_eV": {"r²SCAN": -1.97, "PBEsol": -1.84, "RPBE": -1.92}, "agreement": "The methods agree on the sign. In r²SCAN, PBEsol and RPBE that flux has a lower activation energy along the boundary. They span 0.13 eV, or 7% of the largest."}, "log10_rates": {"about": "The common logarithm of (kT/h) exp(−E/kT), per second, with that migration barrier as E. The prefactor is assumed, and entropies and correlation are left out, so it may be off by a few powers of ten. It's for a defect that is already there.", "at_100_C": {"easiest direction": {"r²SCAN": -11.2, "PBEsol": -14.8, "RPBE": -8.9, "spread": 5.9}, "perfect crystal": {"r²SCAN": -7.6, "PBEsol": -6.2, "RPBE": -5.6, "spread": 2.0}}, "at_400_C": {"easiest direction": {"r²SCAN": -0.2, "PBEsol": -2.2, "RPBE": 1.1, "spread": 3.3}, "perfect crystal": {"r²SCAN": 1.8, "PBEsol": 2.6, "RPBE": 2.9, "spread": 1.1}}}}, "structures": {"of": "Cl in place of Si, with one Si vacancy, at the boundary, relaxed in r²SCAN", "cell_A": [[9.056, 0.0, 0.0], [4.528, 9.0347, 0.0], [0.0, 0.0, 28.2001]], "boundary_at_z_A": 14.1, "symbols": "Mo Mo Mo Mo Si Si Si Si Si Si Si Si Si Si Si Si Si Si Si Si Mo Mo Mo Mo Mo Mo Mo Mo Mo Mo Mo Mo Mo Mo Mo Mo Mo Mo Mo Mo Mo Mo Mo Mo Mo Mo Mo Mo Mo Mo Mo Mo Mo Mo Mo Mo Mo Mo Mo Mo Mo Mo Mo Mo Mo Mo Mo Mo Mo Mo Mo Mo Si Si Si Si Si Si Si Si Si Si Si Si Si Si Si Si Si Si Si Si Si Si Si Si Si Si Si Si Si Si Si Si Si Si Si Si Si Si Si Si Si Si Si Si Si Si Si Si Si Si Si Si Si Si Si Si Si Si Si Si Si Si Si Si Si Si Si Si Si Si Si Si Si Si Si Si Si Si Si Si Si Si Si Si Si Si Si Si Si Si Si Si Si Si Cl", "lowest_form_A": [[1.13, 0.52, 0.0], [5.66, 0.52, 0.0], [5.66, 5.03, 0.0], [10.19, 5.03, 0.0], [3.4, 4.01, 1.13], [1.13, 2.73, 1.34], [1.13, 2.73, 26.86], [3.4, 4.01, 27.07], [7.92, 4.01, 1.13], [5.66, 2.73, 1.34], [5.66, 2.73, 26.86], [7.92, 4.01, 27.07], [7.92, 8.53, 1.13], [5.66, 7.25, 1.34], [5.66, 7.25, 26.86], [7.92, 8.53, 27.07], [12.45, 8.53, 1.13], [10.19, 7.25, 1.34], [10.19, 7.25, 26.86], [12.45, 8.53, 27.07], [3.4, 1.69, 2.2], [1.13, 2.82, 4.1], [3.4, 3.95, 6.1], [1.13, 0.56, 8.05], [3.4, 1.69, 10.01], [1.13, 2.85, 11.89], [3.37, 3.96, 14.1], [1.13, 2.85, 16.31], [3.41, 1.69, 18.19], [1.13, 0.56, 20.15], [3.4, 3.95, 22.1], [1.13, 2.82, 24.1], [3.4, 1.69, 26.0], [7.92, 1.69, 2.2], [5.66, 2.82, 4.1], [7.92, 3.95, 6.1], [5.66, 0.56, 8.02], [7.91, 1.69, 10.01], [5.66, 2.8, 11.9], [7.94, 3.96, 14.1], [5.66, 2.8, 16.3], [7.91, 1.69, 18.19], [5.66, 0.56, 20.18], [7.92, 3.95, 22.1], [5.66, 2.82, 24.1], [7.92, 1.69, 26.0], [7.92, 6.21, 2.2], [5.66, 7.34, 4.1], [7.92, 8.47, 6.1], [5.66, 5.08, 8.03], [7.91, 6.21, 10.02], [5.66, 7.31, 11.95], [8.1, 8.42, 14.1], [5.66, 7.31, 16.25], [7.91, 6.21, 18.18], [5.66, 5.08, 20.17], [7.92, 8.47, 22.1], [5.66, 7.34, 24.1], [7.92, 6.21, 26.0], [12.45, 6.21, 2.2], [10.19, 7.34, 4.1], [12.45, 8.47, 6.1], [10.19, 5.08, 8.02], [12.46, 6.21, 10.02], [10.19, 7.3, 11.9], [12.27, 8.42, 14.1], [10.19, 7.3, 16.3], [12.46, 6.21, 18.18], [10.19, 5.08, 20.18], [12.45, 8.47, 22.1], [10.19, 7.34, 24.1], [12.45, 6.21, 26.0], [1.13, 0.56, 2.76], [3.4, 3.96, 3.56], [3.4, 1.7, 4.75], [1.13, 0.55, 5.44], [1.13, 2.82, 6.72], [3.39, 1.68, 7.41], [3.39, 3.96, 8.71], [1.13, 2.79, 9.38], [1.13, 0.57, 10.75], [3.4, 3.94, 11.37], [3.36, 1.72, 12.75], [3.36, 1.72, 15.45], [3.4, 3.94, 16.83], [1.13, 0.57, 17.45], [1.13, 2.79, 18.82], [3.39, 3.96, 19.49], [3.39, 1.68, 20.79], [1.13, 2.82, 21.48], [1.13, 0.55, 22.76], [3.4, 1.7, 23.45], [3.4, 3.96, 24.64], [1.13, 0.56, 25.44], [5.66, 0.56, 2.75], [7.92, 3.96, 3.56], [7.92, 1.7, 4.75], [5.66, 0.55, 5.42], [5.66, 2.83, 6.72], [7.92, 1.68, 7.41], [7.92, 3.96, 8.71], [5.66, 2.81, 9.37], [5.66, 0.54, 10.55], [7.92, 3.94, 11.37], [7.96, 1.72, 12.75], [5.66, 0.48, 12.96], [5.66, 0.48, 15.24], [7.96, 1.72, 15.45], [7.92, 3.94, 16.83], [5.66, 0.54, 17.65], [5.66, 2.81, 18.83], [7.92, 3.96, 19.49], [7.92, 1.68, 20.79], [5.66, 2.83, 21.48], [5.66, 0.55, 22.78], [7.92, 1.7, 23.45], [7.92, 3.96, 24.64], [5.66, 0.56, 25.45], [5.66, 5.08, 2.76], [7.92, 8.47, 3.56], [7.92, 6.22, 4.75], [5.66, 5.07, 5.43], [5.66, 7.35, 6.73], [7.92, 6.2, 7.41], [7.92, 8.48, 8.72], [5.66, 7.35, 9.4], [5.66, 5.08, 10.57], [7.91, 8.47, 11.39], [7.96, 6.25, 12.76], [5.66, 4.99, 12.97], [5.66, 4.99, 15.23], [7.96, 6.25, 15.44], [7.91, 8.47, 16.81], [5.66, 5.08, 17.63], [5.66, 7.35, 18.8], [7.92, 8.48, 19.48], [7.92, 6.2, 20.79], [5.66, 7.35, 21.47], [5.66, 5.07, 22.77], [7.92, 6.22, 23.44], [7.92, 8.47, 24.64], [5.66, 5.08, 25.44], [10.19, 5.08, 2.76], [12.45, 8.47, 3.56], [12.45, 6.22, 4.75], [10.19, 5.07, 5.42], [10.19, 7.34, 6.72], [12.45, 6.2, 7.41], [12.46, 8.48, 8.72], [10.19, 7.32, 9.36], [10.19, 5.04, 10.56], [12.46, 8.47, 11.39], [12.42, 6.25, 12.76], [10.19, 4.99, 12.97], [10.19, 4.99, 15.23], [12.42, 6.25, 15.44], [12.46, 8.47, 16.81], [10.19, 5.04, 17.64], [10.19, 7.32, 18.84], [12.46, 8.48, 19.48], [12.45, 6.2, 20.79], [10.19, 7.34, 21.48], [10.19, 5.07, 22.78], [12.45, 6.22, 23.44], [12.45, 8.47, 24.64], [10.19, 5.08, 25.44], [1.13, -0.2, 14.1]], "top_of_the_easiest_route_A": [[1.13, 0.52, 0.0], [5.66, 0.52, 0.0], [5.66, 5.03, 0.0], [10.19, 5.03, 0.0], [3.4, 4.01, 1.13], [1.13, 2.73, 1.34], [1.13, 2.73, 26.86], [3.4, 4.01, 27.07], [7.92, 4.01, 1.13], [5.66, 2.73, 1.34], [5.66, 2.73, 26.86], [7.92, 4.01, 27.07], [7.92, 8.53, 1.13], [5.66, 7.25, 1.34], [5.66, 7.25, 26.86], [7.92, 8.53, 27.07], [12.45, 8.53, 1.13], [10.19, 7.25, 1.34], [10.19, 7.25, 26.86], [12.45, 8.53, 27.07], [3.4, 1.69, 2.2], [1.13, 2.81, 4.09], [3.4, 3.94, 6.07], [1.12, 0.54, 8.01], [3.4, 1.68, 9.91], [1.14, 2.77, 11.91], [3.4, 4.09, 14.09], [1.06, 2.84, 16.33], [3.4, 1.7, 18.27], [1.13, 0.56, 20.2], [3.4, 3.96, 22.12], [1.13, 2.82, 24.12], [3.4, 1.7, 26.0], [7.92, 1.69, 2.2], [5.66, 2.81, 4.09], [7.92, 3.94, 6.09], [5.67, 0.54, 8.01], [7.92, 1.68, 10.02], [5.64, 2.77, 11.91], [7.92, 3.98, 14.1], [5.73, 2.84, 16.33], [7.92, 1.68, 18.23], [5.66, 0.56, 20.2], [7.92, 3.96, 22.12], [5.66, 2.82, 24.12], [7.92, 1.7, 26.0], [7.92, 6.21, 2.2], [5.66, 7.33, 4.09], [7.92, 8.46, 6.08], [5.67, 5.06, 8.01], [7.92, 6.19, 10.0], [5.65, 7.29, 11.88], [7.92, 8.44, 14.08], [5.65, 7.34, 16.3], [7.92, 6.23, 18.2], [5.66, 5.09, 20.2], [7.92, 8.47, 22.12], [5.66, 7.34, 24.12], [7.92, 6.21, 26.0], [12.45, 6.21, 2.2], [10.19, 7.33, 4.09], [12.45, 8.46, 6.08], [10.18, 5.06, 8.01], [12.45, 6.19, 9.98], [10.19, 7.29, 11.88], [12.45, 8.48, 14.11], [10.2, 7.34, 16.3], [12.45, 6.2, 18.2], [10.18, 5.09, 20.2], [12.45, 8.47, 22.12], [10.19, 7.34, 24.12], [12.45, 6.21, 26.0], [1.13, 0.55, 2.74], [3.4, 3.95, 3.55], [3.4, 1.69, 4.74], [1.13, 0.54, 5.41], [1.13, 2.82, 6.7], [3.4, 1.67, 7.4], [3.4, 3.94, 8.66], [1.13, 2.79, 9.36], [1.18, 0.55, 10.58], [3.4, 3.94, 11.26], [0.97, 0.39, 13.02], [1.31, 0.55, 15.27], [3.4, 3.84, 16.78], [1.15, 0.58, 17.64], [1.13, 2.82, 18.86], [3.4, 3.97, 19.49], [3.4, 1.7, 20.8], [1.13, 2.84, 21.5], [1.13, 0.56, 22.79], [3.4, 1.7, 23.46], [3.4, 3.96, 24.64], [1.13, 0.56, 25.45], [5.66, 0.55, 2.74], [7.92, 3.95, 3.56], [7.92, 1.69, 4.74], [5.66, 0.54, 5.41], [5.66, 2.82, 6.7], [7.92, 1.67, 7.4], [7.92, 3.94, 8.69], [5.66, 2.79, 9.36], [5.61, 0.55, 10.58], [7.92, 3.93, 11.39], [7.92, 1.77, 12.81], [5.82, 0.39, 13.02], [5.48, 0.55, 15.27], [7.92, 1.74, 15.48], [7.92, 3.95, 16.86], [5.64, 0.58, 17.64], [5.66, 2.82, 18.86], [7.92, 3.97, 19.51], [7.92, 1.69, 20.81], [5.66, 2.84, 21.5], [5.66, 0.56, 22.79], [7.92, 1.7, 23.46], [7.92, 3.96, 24.65], [5.66, 0.56, 25.45], [5.66, 5.07, 2.74], [7.92, 8.47, 3.55], [7.92, 6.21, 4.74], [5.66, 5.06, 5.41], [5.66, 7.33, 6.7], [7.92, 6.19, 7.4], [7.92, 8.46, 8.68], [5.66, 7.32, 9.35], [5.66, 5.05, 10.54], [7.92, 8.42, 11.31], [7.92, 6.28, 12.8], [5.66, 5.0, 12.98], [5.64, 5.02, 15.25], [7.92, 6.3, 15.45], [7.92, 8.54, 16.79], [5.65, 5.07, 17.66], [5.66, 7.34, 18.84], [7.92, 8.48, 19.5], [7.92, 6.21, 20.8], [5.66, 7.35, 21.49], [5.66, 5.07, 22.79], [7.92, 6.22, 23.46], [7.92, 8.48, 24.65], [5.66, 5.08, 25.45], [10.19, 5.07, 2.74], [12.45, 8.47, 3.55], [12.45, 6.21, 4.74], [10.19, 5.06, 5.41], [10.19, 7.33, 6.7], [12.45, 6.19, 7.39], [12.45, 8.47, 8.69], [10.19, 7.32, 9.35], [10.18, 5.05, 10.54], [12.45, 8.43, 11.33], [12.45, 6.27, 12.79], [10.18, 5.0, 12.98], [10.2, 5.02, 15.25], [12.45, 6.29, 15.47], [12.45, 8.49, 16.83], [10.2, 5.07, 17.66], [10.19, 7.34, 18.84], [12.45, 8.48, 19.5], [12.45, 6.2, 20.8], [10.19, 7.35, 21.49], [10.19, 5.07, 22.79], [12.45, 6.22, 23.46], [12.45, 8.48, 24.65], [10.19, 5.08, 25.45], [3.39, 1.87, 13.24]]}, "notes_on_the_results": {"doubts": ["For Cl in place of Si, with one Si vacancy, at the boundary: in this narrow cell it can travel through its periodic image, by a closed row of displaced atoms or by leaving a part of itself behind, which is no lone defect's route. Such forms, and the hops whose proposed paths do so, were set aside. "]}, "run_times": ["search for forms and paths on the learned potential PET-MAD, 2 runs (167 atoms): 1,480 to 2,005 s each on 16 vCPUs (Intel Xeon).", "r²SCAN relaxations of forms, paths and saddles in the DFT code, 85 runs (80 to 167 atoms): 172 to 6,002 s each on 8 vCPUs (AMD EPYC, AMD EPYC 9755, Intel Xeon, Intel Xeon Platinum 8375C).", "search for forms and paths on the learned potential PET-MAD, 22 runs (80 to 167 atoms): 3 to 2,107 s each on 8 vCPUs (AMD EPYC, Intel Xeon).", "r²SCAN single point, with a search for lower electronic states, in the DFT code, 13 runs (167 atoms): 40 to 58 s each on one H100.", "PBEsol stresses of the perfect crystal, for its lattice, in the DFT code (3 atoms): 20 s on 16 vCPUs (AMD EPYC).", "PBEsol single point, with a search for lower electronic states, in the DFT code, 5 runs (167 to 168 atoms): 24 to 28 s each on one H100.", "RPBE stresses of the perfect crystal, for its lattice, in the DFT code (3 atoms): 19 s on 16 vCPUs (AMD EPYC).", "RPBE single point, with a search for lower electronic states, in the DFT code, 5 runs (167 to 168 atoms): 24 to 29 s each on one H100.", "r²SCAN single point, with a search for lower electronic states, in the DFT code (168 atoms): 41 s on one H200.", "r²SCAN single point, with a search for lower electronic states, in the DFT code, 6 runs (80 to 81 atoms): 231 to 427 s each on 8 vCPUs (AMD EPYC, AMD EPYC 9755).", "PBEsol single point, with a search for lower electronic states, in the DFT code, 3 runs (80 to 81 atoms): 130 to 143 s each on 8 vCPUs (AMD EPYC, AMD EPYC 9755).", "RPBE single point, with a search for lower electronic states, in the DFT code, 3 runs (80 to 81 atoms): 157 to 194 s each on 8 vCPUs (AMD EPYC, AMD EPYC 9755)."]}